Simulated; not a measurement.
{"formula": "KNaUBr6", "space_group": "P-31c", "property": "orbital make-up of the electronic states", "method": {"name": "r²SCAN+U (U = 1 eV on uranium), with Löwdin's projections of the states", "program": "dft", "known_error": "We haven't tested it with a U on an f shell, and without a U another choice of orbitals often changes a share by 10 to 60% of itself, and typically moves a centre by 0.1 eV, or by 0.3 for an early metal's d and 0.7 for a metal's p."}, "notes": ["The DFT code projects the states on free atoms' orbitals, made orthogonal by Löwdin's method, and our own script averages over energy, so counts and shares are approximate.", "A shell's centre is the mean energy of the middle 80% of its filled states, over all its element's atoms, and its marks are the means around their 10% and 90% points. Its count includes its share of the bonds, so a formally empty shell has one too.", "Energies are from the valence-band top, and states are counted down to −12 eV, or −17 for K 3p, U 6d and Br 4p. A shell may have gaps between its marks, so its centre is a mean and needn't be a level. Weight in a distant band can pull a mark far out, and the centre too.", "The U lowers the filled states of the shell that it acts on and raises the empty ones, so these figures depend on its size.", "In reality the 5f states of U are much changed by spin–orbit coupling and by correlation, which are left out, so their figures are only a rough guide.", "The shares of the highest filled and the lowest empty state are means over any states that are degenerate with them. Those within 0.3 eV can differ, since a flatter band nearby can outweigh that state.", "The rest of the states lies in shells that aren't named, such as most elements' outer s, or in no orbital, as between the atoms. Most metals' empty p shells aren't projected on, so their neighbours' counts and shares take in part of that weight.", "The d shell of U is wide enough to take in part of the neighbours' states, so its weight in the filled states can be too high.", "These states are calculated without spin–orbit coupling, which would split Br 4p.", "The remaining notes are on the crystal's structure and ground state.", "The ground state's moments on uranium are the spins alone, without the orbital moments that spin–orbit coupling brings. The real moments on uranium, and their order, may be quite different, or they may vanish.", "In our tests on UO₂, CeO₂ and CeF₃, the gap in r²SCAN+U was about 1 to 3 eV too narrow (against the measured gaps in Chen and Kaltsoyannis, J. Phys. Chem. C 126, 11426, 2022; Lukens et al., Chemical Science, 2023; and Itoh et al., Journal of Luminescence, 2009).", "With spin–orbit coupling a gap in r²SCAN+U is usually too narrow, so it needn't be nearer the real one than the gap without.", "r²SCAN+U can choose the wrong magnetic order, or give one to a crystal that really has none."], "caution": "The crystal's structure or ground state is in some doubt; see the notes after the results.", "structure": {"cell": {"a": 7.438, "c": 14.072}, "sites": [["K", "2b", 0, 0, 0], ["Na", "2c", "1/3", "2/3", 0.25], ["U", "2d", "2/3", "1/3", 0.25], ["Br", "12i", 0.0176, 0.3726, 0.6341]], "relaxed_in": "r²SCAN+U (U = 1 eV on uranium)", "starting_structure": "a calculated one from the Alexandria database"}, "values": {"filled_shells": {"K 3p": {"electrons_per_atom": 6.0, "centre_eV": -12.49, "lower_mark_eV": -12.6, "upper_mark_eV": -12.5}, "U 6d": {"electrons_per_atom": 2.2, "centre_eV": null, "lower_mark_eV": null, "upper_mark_eV": -1.9}, "U 5f": {"electrons_per_atom": 2.8, "centre_eV": -0.64, "lower_mark_eV": -1.7, "upper_mark_eV": 0.0}, "Br 4p": {"electrons_per_atom": 5.4, "centre_eV": -1.7, "lower_mark_eV": -2.7, "upper_mark_eV": -0.9}}, "shares_within_0.3_eV_of_the_valence_band_top_percent": {"U 5f": 77, "Br 4p": 22, "the rest": 1}, "shares_within_0.3_eV_of_the_conduction_band_bottom_percent": {"U 5f": 85, "Br 4p": 13, "the rest": 2}, "shares_of_the_highest_filled_state_percent": {"U 5f": 74, "Br 4p": 26, "the rest": 1}, "shares_of_the_lowest_empty_state_percent": {"U 5f": 87, "Br 4p": 10, "the rest": 2}, "other_spins_edge_below_the_valence_band_top_eV": 0.84, "other_spins_edge_above_the_conduction_band_bottom_eV": 1.0, "top_and_bottom_have_opposite_spins": false}, "ground_state": {"method": "r²SCAN+U", "program": "dft", "energy_above_hull_meV_per_atom": 7, "magnetic_order": "ferromagnetic", "kind_of_order_is_decided_in_this_method": false}, "notes_on_the_results": {"notes": ["Part of U 6d lies far down, among the s bands, which pull its lower mark down to −14.0 eV, and can pull its centre too, which comes out at −3.98 eV, so neither is given as a value.", "The highest energy at which K 3p holds most of the states is −12.42 eV, and the next band begins 9.35 eV above that.", "The remaining notes are on the crystal's structure and ground state.", "The magnetic order is undecided, since the lowest states are too close to rank with confidence. The spins lie 7.4 Å or more apart and hardly couple, so they would be paramagnetic at all but the lowest temperatures.", "The electrons with a U may settle in several states, and this is the lowest that a search found in this cell."]}, "run_times": {"this_property": ["r²SCAN+U single point with density of states (18 atoms, 48 k-points, 324-point k-mesh for the density of states, spin-polarised): 89 s on 16 vCPUs (Intel Xeon)."]}}